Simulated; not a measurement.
{"formula": "SmAlO3", "space_group": "Pnma", "property": "relaxed structure and ground state", "method": {"name": "r²SCAN", "program": "our DFT code", "in_general": "The crystal is relaxed with density functional theory in our DFT code, a plane-wave PAW code, using r²SCAN, a meta-GGA functional, with spin. DFT starts from a learned potential's guess (PET-MAD or PET-OMat) where that lies near the starting structure, and from the starting structure too where the guess goes far. A few collinear magnetic orders are tried wherever a moment survives, and the relaxation keeps the starting symmetry unless such an order lowers it. All this is at 0 K, for perfectly ordered crystals, without zero-point energy, spin–orbit coupling, a Hubbard U or long-range dispersion forces.", "caveats": ["Holding 4f in the core leaves false steps in formation energy. Beyond La's own error against measurement, our sesquioxides in plain r²SCAN are bound too weakly by 0.4 eV for each Pr, 0.25 for Nd and 0.1 for Sm, and too strongly by up to 0.1 for Tb to Er and 0.2 for Tm.", "The steps are smaller in alloys. The energy above competing phases mostly cancels these steps. A frozen 4f shell overstates the lanthanides' contraction. In our r²SCAN tests against measured cells, insulators' volumes were typically 2% too large with Pr or Nd and 1 to 2% too small with Dy to Tm, against 0.5% too large with Y, La or Lu.", "Our PAW files hold the 4f electrons of Sm in the core, as those of a trivalent ion, so its 4f moments and levels are left out unless a method treats that shell by name."]}, "notes": ["Sm is calculated as trivalent, with its 4f electrons held in the core, so their moment and levels are left out. Its PAW file is pslibrary's, regenerated by Quantum ESPRESSO 7.5's atomic code with an added f projector that was set by agreement with VASP.", "Holding 4f in the core leaves false steps in formation energy. Beyond La's own error against measurement, our sesquioxides in plain r²SCAN are bound too weakly by 0.4 eV for each Pr, 0.25 for Nd and 0.1 for Sm, and too strongly by up to 0.1 for Tb to Er and 0.2 for Tm. Gd's and Lu's, with 4f in the valence, are 0.15 and 0.2 too weak on that scale. The steps are smaller in alloys. The energy above competing phases mostly cancels these steps. A frozen 4f shell overstates the lanthanides' contraction. In our r²SCAN tests against measured cells, insulators' volumes were typically 2% too large with Pr or Nd and 1 to 2% too small with Dy to Tm, against 0.5% too large with Y, La or Lu."], "values": {"volume_Å3_per_atom": 10.44, "density_g_per_cm3": 7.17, "band_gap_eV": 5.16, "least_direct_gap_eV": 5.18, "magnetic_order_without_4f_moments": "none"}, "structure": {"cell": {"a": 5.291, "b": 7.471, "c": 5.283}, "sites": [["Sm", "4c", 0.0291, 0.25, 0.4927], ["Al", "4a", 0, 0, 0], ["O", "4c", 0.4896, 0.25, 0.568], ["O", "8d", 0.223, 0.5364, 0.7237]], "relaxed_in": "r²SCAN", "starting_structure": "a measured one from the Crystallography Open Database", "before_relaxation": {"space_group": "Pnma", "cell": {"a": 5.29, "b": 7.474, "c": 5.291}, "sites": [["Sm", "4c", 0.024, 0.25, 0.495], ["Al", "4a", 0, 0, 0], ["O", "4c", 0.4903, 0.25, 0.5644], ["O", "8d", 0.223, 0.5335, 0.7234]]}}, "measured": ["Measured at an unlisted temperature: a = 5.290 Å, b = 7.474 Å and c = 5.291 Å (Marezio et al., Journal of Solid State Chemistry 4, 11, 1972; COD 1524853). The relaxed volume is 0.2% smaller. In the measured cell, the relaxed fractional coordinates put every atom within 0.03 Å of its measured place."], "notes_on_the_results": {"notes": ["Relaxed SmAlO₃: space group Pnma, 20 atoms in the primitive cell, 10.44 Å³ per atom, 7.17 g/cm³", "Neighbours: Sm has 9 O at 2.33 to 2.88 Å [1 more O at 2.97 Å]. Al has 6 O at 1.90 Å [AlO₆ octahedron]. O1 has 2 Al at 1.90 Å (158° apart) and 3 Sm (1 at 2.33, 1 at 2.47 and 1 at 2.88 Å). O2 has 2 Al at 1.90 Å (160° apart) and 3 Sm (1 at 2.37, 1 at 2.51 and 1 at 2.67 Å). The shortest Sm–Al distance is 3.11 Å, Sm–Sm 3.68 Å and Al–Al 3.74 Å.", "Formation energy: −3.611 eV per atom, from rhombohedral Sm (space group R-3m), fcc Al (space group Fm-3m) and O₂ molecules.", "Magnetism: no moments survive from a start with parallel spins. Sm's 4f moment is left out, since its 4f electrons are held in the core.", "Band gap (r²SCAN): 5.16 eV, indirect, from the zone-boundary point k = (0.5, 0, 0.5) to Γ. The least direct gap is 5.18 eV, at Γ. Here k is in the reciprocal axes of the conventional cell."]}, "run_times": {"this_calculation": ["The learned potential PET-OMat, first guess at the structure, which DFT may not use (20 atoms): 14 s on 4 vCPUs (AMD EPYC).", "Our DFT code, r²SCAN single point, 2 runs (20 atoms): 9 s (200 k-points) and 19 s (54 k-points, spin-polarised) on 4 vCPUs (AMD EPYC).", "Our DFT code, r²SCAN relaxation (20 atoms, 54 k-points, 7 steps): 19 s on 16 vCPUs (AMD EPYC).", "Our DFT code, r²SCAN single point with band energies (20 atoms, 54 k-points, bands at 80 k-points): 10 s on 16 vCPUs (AMD EPYC).", "Our DFT code, r²SCAN single point with band energies (20 atoms, 54 k-points, bands at 23 k-points): 6 s on 4 vCPUs (AMD EPYC).", "Together these used 11 vCPU-minutes."]}}